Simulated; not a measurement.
{"formula": "BiS2", "space_group": "C2/m", "property": "phonon spectrum", "method": {"name": "harmonic phonons by finite displacements in r²SCAN+rVV10", "program": "The DFT code for the forces and phonopy 4.13 for the interpolation, with our own scripts for the force constants and sums", "known_error": "In our tests of r²SCAN on insulators without moments, the highest optical frequency at Γ, without any longitudinal shift, was typically 1.3% from the measured one (91 crystals) and the entropy at 298 K 1.2% (62), with nine in ten within about 6 and 4%, but one soft polar mode was 30% too low."}, "notes": ["The force constants are from frozen waves at 6 distinct wavevectors, on a superlattice that is at least 8 Å across.", "The LO–TO splitting is from Born charges and ε∞ found by perturbation theory with r²SCAN.", "The sums over the modes are given whether or not the crystal survives to each temperature, and leave out anharmonicity and thermal expansion.", "An instability between the calculated wavevectors could be missed, as could a weak one to a uniform strain.", "The Debye temperature is that of a Debye spectrum with the same mean frequency, and can lie far from the usual one, which rests on the sound waves.", "The dispersion's lines are in the reciprocal axes of the conventional cell, and run from Γ up to the wave that doubles the primitive cell. A point with * is interpolated, which is least sure for the lowest branches, and can make a real mode imaginary. At ζ = 0 the longitudinal modes have their shift for that direction. On a superlattice under 10 Å across, a low mode with * can be off by half or more, as one was in our test of HfVGe. Here the interpolation may well make the lowest modes too soft.", "A negative frequency is an imaginary one.", "Wavevectors q are in the reciprocal axes of the conventional cell.", "The vibrations are calculated without spin–orbit coupling, which can shift them with such heavy atoms.", "The remaining notes are on the crystal's structure and ground state.", "A crystal with this formula and space group has been made, but this one began from another, predicted structure, and needn't have the same arrangement of atoms.", "Without spin–orbit coupling, the gap in r²SCAN+rVV10 of a compound of Pb, Bi or Po can be far wider than the real one, as it is in PbTe and Bi₂Te₃.", "With spin–orbit coupling a gap in r²SCAN+rVV10 is usually too narrow, so it needn't be nearer the real one than the gap without."], "caution": "Some of these results are doubtful; see the notes after them.", "structure": {"cell": {"a": 14.992, "b": 4.052, "c": 5.616, "beta": 110.62}, "sites": [["Bi", "4i", 0.1539, 0, 0.0991], ["S", "4i", 0.2122, 0, 0.7136], ["S", "4i", 0.4789, 0, 0.1613]], "relaxed_in": "r²SCAN+rVV10", "starting_structure": "a calculated one from the Alexandria database"}, "values": {"has_imaginary_modes": false, "highest_frequency_cm-1": 466, "optical_frequencies_at_gamma_cm-1": [48, 53, 83, 91, 93, 103, 166, 187, 194, 223, 229, 256, 258, 287, 465], "frequencies_at_zone_boundary_cm-1": {"q = (0, 0, 1/2)": [18, 24, 50, 52, 60, 88, 101, 104, 112, 180, 193, 195, 228, 233, 252, 295, 305, 466], "q = (1, 0, 1/2)": [20, 30, 43, 46, 67, 96, 98, 106, 122, 177, 206, 209, 232, 236, 238, 293, 314, 466], "q = (1, 0, 0)": [23, 28, 37, 39, 52, 88, 92, 110, 122, 201, 208, 215, 224, 234, 240, 273, 288, 465], "q = (1/2, 1/2, 0)": [41, 43, 57, 62, 73, 86, 99, 123, 132, 159, 208, 213, 213, 221, 243, 270, 270, 464], "q = (1/2, 1/2, 1/2)": [45, 50, 60, 67, 85, 98, 101, 132, 142, 158, 199, 205, 210, 218, 239, 296, 297, 465]}, "dispersion_cm-1": {"(ζ, 0, 0)": {"ζ = 0": [0, 0, 0, 48, 53, 83, 91, 103, 105, 187, 194, 217, 227, 229, 258, 273, 287, 465], "ζ = 1/4*": [6, 9, 16, 47, 51, 87, 91, 104, 106, 191, 194, 217, 227, 227, 256, 274, 288, 465], "ζ = 1/2*": [13, 18, 32, 45, 47, 90, 95, 100, 114, 194, 202, 218, 222, 228, 252, 274, 288, 465], "ζ = 3/4*": [20, 25, 40, 41, 47, 89, 95, 105, 121, 197, 212, 214, 221, 229, 246, 274, 288, 465], "ζ = 1": [23, 28, 37, 39, 52, 88, 92, 110, 122, 201, 208, 215, 224, 234, 240, 273, 288, 465]}, "(0, ζ, 0)": {"ζ = 0": [0, 0, 0, 48, 53, 91, 93, 103, 166, 187, 190, 223, 229, 238, 256, 258, 287, 465], "ζ = 1/4*": [27, 35, 42, 70, 81, 90, 91, 154, 169, 179, 189, 197, 220, 223, 245, 250, 282, 465], "ζ = 1/2*": [41, 43, 57, 62, 76, 87, 97, 118, 139, 161, 195, 209, 219, 232, 240, 269, 271, 465], "ζ = 3/4*": [40, 40, 45, 69, 83, 85, 95, 164, 169, 174, 185, 210, 218, 220, 235, 258, 282, 465], "ζ = 1": [23, 28, 37, 39, 52, 88, 92, 110, 122, 201, 208, 215, 224, 234, 240, 273, 288, 465]}, "(0, 0, ζ)": {"ζ = 0": [0, 0, 0, 48, 53, 83, 91, 93, 103, 168, 187, 194, 229, 243, 258, 285, 287, 465], "ζ = 1/8*": [-3, 7, 23, 49, 54, 84, 92, 95, 104, 169, 189, 194, 228, 241, 257, 286, 291, 466], "ζ = 1/4*": [8, 13, 42, 50, 55, 85, 95, 98, 107, 172, 192, 195, 228, 237, 256, 289, 297, 466], "ζ = 3/8*": [17, 19, 51, 51, 56, 87, 100, 102, 110, 177, 194, 195, 228, 234, 253, 293, 303, 466], "ζ = 1/2": [18, 24, 50, 52, 60, 88, 101, 104, 112, 180, 193, 195, 228, 233, 252, 295, 305, 466]}}, "density_of_states": {"bin_width_cm-1": 25, "percent_of_modes": [2, 12, 10, 13, 4, 5, 7, 8, 14, 8, 3, 8, 1, 0, 0, 0, 0, 0, 6]}, "mean_frequency_cm-1": 168, "mean_frequency_by_element_cm-1": {"Bi": 75, "S": 214}, "debye_temperature_of_the_mean_frequency_K": 322, "widest_gap_cm-1": 150, "branch_groups": [{"branches": 17, "range_cm-1": [0, 314], "kinetic_energy_percent": {"S": 65, "Bi": 35}}, {"branches": 1, "range_cm-1": [464, 466], "kinetic_energy_percent": {"S": 100}}], "zero_point_energy_meV_per_atom": 31.2, "vibrational_free_energy_meV_per_atom": {"50 K": 30, "100 K": 24, "200 K": 1, "298 K": -32, "600 K": -178, "1000 K": -430}, "vibrational_entropy_J_per_K_mol_atoms": {"50 K": 6.5, "100 K": 15.1, "200 K": 28.3, "298 K": 37.2, "600 K": 54.0, "1000 K": 66.6}, "isochoric_heat_capacity_J_per_K_mol_atoms": {"50 K": 8.9, "100 K": 15.9, "200 K": 21.5, "298 K": 23.2, "600 K": 24.5, "1000 K": 24.8}, "isochoric_specific_heat_at_298_K_J_per_g_K": 0.255, "mean_on_site_force_constant_N_per_m": {"Bi": 104, "S": 105}, "rms_displacement_along_one_axis_at_298_K_Å": null, "rms_displacement_along_one_axis_at_0_K_Å": null, "rms_displacement_by_axis_at_298_K_Å": null}, "ground_state": {"method": "r²SCAN+rVV10", "program": "dft", "energy_above_hull_meV_per_atom": 48, "magnetic_order": "none"}, "notes_on_the_results": {"notes": ["No mode is imaginary at the wavevectors that were calculated. Between them the interpolation dips to 4i cm⁻¹ in a few modes, which is probably its own error.", "The optical frequencies at Γ are without the shift of the longitudinal modes, which takes none above the highest.", "The zone's boundary is listed only where a wave doubles the cell. The softest mode there has 81% of its kinetic energy on Bi and 19% on S, and moves the atoms mostly along b. Bi moves furthest.", "The displacements are unsettled and may be far off, and the sums at 50 to 200 K are less sure than the rest, since they rest on the longest waves, which the interpolation makes too soft.", "The remaining notes are on the crystal's structure and ground state.", "Another structure of this formula, one from the Materials Project in space group C2/m too but with its atoms arranged differently, lies 36 meV per atom below the crystal."]}, "run_times": {"this_property": ["r²SCAN+rVV10 single point, 13 runs (6 atoms, 168 k-points): 21 to 26 s each on 4 vCPUs (AMD EPYC), summing to 5.2 min.", "r²SCAN+rVV10 single point, 36 runs (12 atoms, 84 k-points): 7 to 17 s each on 16 vCPUs (AMD EPYC), summing to 7.2 min.", "r²SCAN DFPT permittivity and Born charges with their ground state (6 atoms, 96 k-points, 324-point k-mesh for the density and further k-points of its own for the field's response): 25 s on 16 vCPUs (AMD EPYC).", "phonopy, phonon spectrum and thermal properties from given force constants (6 atoms): 2 s on 4 vCPUs (AMD EPYC).", "phonopy, phonon density of states from given force constants (6 atoms): 2 s on 4 vCPUs (AMD EPYC).", "phonopy, phonon dispersion from given force constants (6 atoms): 1 s on 4 vCPUs (AMD EPYC).", "Together these used 2.4 vCPU-hours."]}}